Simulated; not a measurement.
{"formula": "SrTeCl6", "space_group": "R-3", "property": "effective masses", "method": {"name": "r²SCAN+rVV10 without spin–orbit coupling or phonons, as the bare bands' conductivity masses, averaged over each edge's carriers at 300 K", "program": "The DFT code and BoltzTraP2 26.3.1", "known_error": "We have no test on bands as narrow as its holes', whose masses depend strongly on the functional, and whose real carriers often hop as small polarons, while in our tests the electrons' masses of 12 semiconductors were 8% off HSE06's."}, "notes": ["A carrier's mass is the harmonic mean over directions.", "The distance to the next band is the least at one k-point, among the states within 0.1 eV of the edge.", "Spin–orbit coupling on its heavy atoms can change the masses markedly.", "Coordinates of k are in the reciprocal axes of the conventional cell.", "The remaining notes are on the crystal's structure and ground state.", "The gap of a halide in r²SCAN+rVV10 is typically 25 to 35% too narrow, by our tests.", "With spin–orbit coupling a gap in r²SCAN+rVV10 is usually too narrow, so it needn't be nearer the real one than the gap without."], "values": {"electron_mass_mₑ": 1.4, "electron_masses_by_direction_mₑ": {"in the ab plane": 1.5, "along c": 1.2}, "electron_density_of_states_mass_mₑ": 3.2, "effective_density_of_conduction_states_at_300_K_per_cm3": 1.4e+20, "conduction_bottom_at": "zone-boundary point k = (0.5, 0, 0.5)", "distance_to_the_next_conduction_band_eV": 0.17, "hole_mass_mₑ": 5.4, "hole_masses_by_direction_mₑ": {"in the ab plane": 6.0, "along c": 4.6}, "hole_density_of_states_mass_mₑ": 12, "effective_density_of_valence_states_at_300_K_per_cm3": 1e+21, "valence_top_at": "near k = (0.37, 0, 0.17)", "distance_to_the_next_valence_band_eV": 0.67}, "structure": {"cell": {"a": 6.564, "c": 18.426}, "sites": [["Sr", "3a", 0, 0, 0], ["Te", "3b", 0, 0, 0.5], ["Cl", "18f", -0.0026, 0.3668, 0.0879]], "relaxed_in": "r²SCAN+rVV10", "starting_structure": "a calculated one from the Alexandria database"}, "ground_state": {"method": "r²SCAN+rVV10", "program": "dft", "energy_above_hull_meV_per_atom": 67, "magnetic_order": "none"}, "notes_on_the_results": {"notes": ["The valence band comes within 0.02 eV of its top at the zone-boundary point k = (0.5, 0, 0.5) too."]}, "run_times": {"this_property": ["r²SCAN+rVV10 single point with band energies, 2 runs (8 atoms, 50 k-points): 7 s (bands at 1 k-point) and 13 s (bands at 43 k-points) on 4 vCPUs (Intel Xeon).", "r²SCAN+rVV10 single point with band energies, 4 runs (8 atoms, 50 k-points): from 6 s (bands at 260 k-points) to 17 s (bands at 320 k-points) on 16 vCPUs (Intel Xeon), summing to 45 s.", "BoltzTraP2, band interpolation and Boltzmann transport (8 atoms, 4 bands, 544 irreducible k-points): 5 s on 4 vCPUs (AMD EPYC).", "Together these used 14 vCPU-minutes."]}}